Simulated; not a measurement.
{"formula": "Zr2Ni2Zn3", "space_group": "C2/m", "property": "relaxed structure and formation energy", "method": {"name": "r²SCAN", "program": "dft", "known_error": "On alloys and other crystals with few anions or none in our tests, it missed measured formation enthalpies by 0.05 eV per atom and volumes by 1.5% on average. Its competing phases and elements may have used one too. Put on one zero, their energies agreed within 0.13 meV per atom in nine of ten, but about one magnetic run in fifty ended in another state."}, "notes": ["A learned potential took the relaxation's first steps, and DFT finished it. No distortion of lower symmetry was looked for, except any that an order of spins or orbitals brings, so the crystal may be unstable against one.", "The hull is built from a list of measured and predicted phases of these elements, in the same method. Most of those were relaxed by a learned potential and then loosely by DFT, which in a few left the potential's cell as it was.", "In our tests the cohesive energies of 22 transition metals missed by 0.4 eV per atom on average, and a compound carries its elements' errors in proportion.", "The states at the Fermi level are averaged over about 0.1 eV.", "A label such as Zn1 counts that element's sites, in the structure's order.", "The formation energy is relative to ω-Zr (lower in r²SCAN than its usual form), ferromagnetic fcc Ni and hcp Zn.", "Our list of phases has no other structure of this formula, so none was compared."], "values": {"formation_energy_eV_per_atom": -0.416, "energy_above_hull_meV_per_atom": 0, "cohesive_energy_eV_per_atom": 4.0, "band_gap_eV": 0.0, "states_at_fermi_level_per_eV_per_atom": 0.58, "unenhanced_sommerfeld_coefficient_mJ_per_K2_per_mol_of_atoms": 1.36, "density_g_per_cm3": 7.75, "volume_Å3_per_atom": 15.18, "magnetic_order": "none", "dimensions_of_bonding": 3, "is_polar": false, "nearest_neighbours_Å": {"Ni–Zn": 2.46, "Zr–Ni": 2.63}, "neighbours": {"Zr": "4 Ni (1 at 2.63, 1 at 2.64 and 2 at 2.74 Å), 8 Zn at 2.87 to 3.05 Å and 3 Zr (2 at 3.43 and 1 at 3.49 Å)", "Ni": "5 Zn (1 at 2.46, 2 at 2.49 and 2 at 2.59 Å), 4 Zr (1 at 2.63, 1 at 2.64 and 2 at 2.74 Å) and 1 Ni at 2.85 Å", "Zn1": "4 Ni at 2.49 Å, 2 Zn at 2.57 Å and 6 Zr (2 at 2.97 and 4 at 3.01 Å)", "Zn2": "3 Ni (1 at 2.46 and 2 at 2.59 Å), 4 Zn (1 at 2.57, 1 at 2.58 and 2 at 2.93 Å) and 5 Zr (1 at 2.87, 2 at 2.90 and 2 at 3.05 Å) [distorted cuboctahedron]"}, "lowest_mixture_of_other_formulas": [{"formula": "ZrNiZn", "space_group": "P-62m", "share_of_atoms": 0.571, "formation_energy_eV_per_atom": -0.448, "structure_is_from": "OQMD"}, {"formula": "ZrNi2Zn3", "space_group": "P6/mmm", "share_of_atoms": 0.286, "formation_energy_eV_per_atom": -0.357, "structure_is_from": "Alexandria"}, {"formula": "ZrZn2", "space_group": "Fd-3m", "share_of_atoms": 0.143, "formation_energy_eV_per_atom": -0.374, "structure_is_from": "the Materials Project"}], "energy_above_that_mixture_meV_per_atom": -5}, "structure": {"cell": {"a": 8.91, "b": 4.073, "c": 6.289, "beta": 111.35}, "sites": [["Zr", "4i", 0.3565, 0, 0.2231], ["Ni", "4i", 0.3548, 0, 0.8037], ["Zn", "2a", 0, 0, 0], ["Zn", "4i", 0.1233, 0, 0.4388]], "relaxed_in": "r²SCAN", "before_relaxation": {"source": "a guess, made by putting other elements into another crystal's structure, and relaxing or resizing it with learned potentials", "space_group": "C2/m", "cell": {"a": 8.832, "b": 4.044, "c": 6.424, "beta": 111.75}, "sites": [["Zr", "4i", 0.3572, 0, 0.2208], ["Ni", "4i", 0.3513, 0, 0.8086], ["Zn", "2a", 0, 0, 0], ["Zn", "4i", 0.1257, 0, 0.4396]]}}, "notes_on_the_results": {"notes": ["The relaxed crystal is itself among the listed phases, one built by analogy with a form of Zr₂Pd₂Zn₃.", "No lower state came from starting with parallel or opposed spins."]}, "run_times": {"relaxation_and_ground_state": ["The learned potential PET-OMat, first guess at the structure, which DFT may not use (7 atoms): 9 s on 4 vCPUs (Intel Xeon).", "r²SCAN single point, 8 runs (7 atoms): from 10 s (324 k-points, light settings) to 32 s (324 k-points, spin-polarised, light settings) on 4 vCPUs (AMD EPYC), summing to 2.7 min.", "r²SCAN single point, 5 runs: from 12 s (7 atoms, 864 k-points) to 25 s (14 atoms, 192 k-points, spin-polarised, light settings) on 16 vCPUs (AMD EPYC), summing to 87 s.", "r²SCAN relaxation (7 atoms, 400 k-points, 6 steps): 13 s on 16 vCPUs (AMD EPYC).", "r²SCAN single point with band energies (7 atoms, 480 k-points, bands at 539 k-points): 15 s on 16 vCPUs (AMD EPYC).", "Together these used 42 vCPU-minutes."]}}